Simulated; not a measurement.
{"material": "PdSi on α-Ga₂O₃(11-20)", "family": "contacts to zinc oxide and gallium oxide", "design": {"semiconductor": "alpha-Ga2O3", "face": "(11-20)", "contact": "PdSi"}, "name": "PdSi on α-Ga₂O₃(11-20)", "semiconductor": "alpha-Ga2O3", "semiconductor_face": "(11-20)", "contact": "PdSi", "contact_structure": "MnP type", "contact_space_group": "Pnma", "spin": "none, so any magnetic order is left out", "terminating_element": null, "segregated_element": null, "method": "Periodic cells of alternating semiconductor and contact, each with two interfaces and its own orientation of the contact, which takes the strain. The learned potential PET-MAD chose each cell's endings and arrangement. Our DFT code then relaxed all but the semiconductor's middle in r²SCAN (PAW, 480 eV). A barrier joins r²SCAN's Fermi level to the bulk's HSE06 band edges through the electrostatic potential in that middle, with spin–orbit coupling in the valence edge. It and the interface energy are means of the cell's two interfaces. The interface energy is against the bulk semiconductor and the strained contact, whose strain energy is the learned potential's, at the chemical potentials given, which are in the middle of any range that is left free, and against the pure element for any added atoms. That with no reservoir has each cell at the potentials that favour it least, of those that the two crystals allow. A relaxation has settled once its forces are under 0.12 eV/Å and the next step promises under 0.03 eV, or once they are under 0.35 eV/Å and two steps have gained under 0.03 eV.", "check_against_measurements": {"summary": "This method failed its comparison with measurements on such contacts. Against published electron barriers of 28 contacts on ZnO and β-Ga₂O₃, it was 0.57 eV off (root mean square), and 0.28 eV too low on average. The difference between two contacts was 0.75 eV off, which is worse than the 0.25 eV of predicting none, as it makes barriers vary with the metal far more than measured ones do. Compounds and interface energies are unchecked. That comparison came before the search was made to favour stoichiometric faces, and a rerun of most of its cases was still worse than predicting none. The calculated gaps of ZnO and β-Ga₂O₃ are only 2.50 and 4.19 eV, against a measured 3.35 (as quoted in Allen's thesis, University of Canterbury, 2008) and 4.88 (as quoted by Mock et al., Physical Review B 96, 245205, 2017), so hole barriers are probably too low. So these values are this method's, and aren't known to be a real contact's.", "properties": {}}, "notes": ["every interface is clean and at 0 K; the search lets the outer 3 to 4 Å of each crystal mix, which for a reactive metal can take up most or all of the contact, as that may be only 11 Å thick", "the search is short and can miss the lowest arrangement, and the barriers have no image lowering or band bending", "the k-mesh is shifted to leave out the zone's centre, so states at a band's very edge aren't sampled; a negative barrier means that the Fermi level lies in the band, and its size is rough", "VASP supplied the band edges' small steps from the k-mesh to the true extrema, and the spin–orbit shift", "in choosing the cells, any more or less O than a stoichiometric face has was priced at whichever end of the semiconductor's range of chemical potentials favours it least"], "caution": "Some of these results are doubtful; see the notes after them.", "electron_barrier_eV": 0.77, "hole_barrier_eV": 3.86, "hse06_band_gap_eV": 4.62, "interface_energy_J_per_m2": -0.93, "interface_energy_with_no_reservoir_J_per_m2": 0.67, "values_are": "means over the cells", "cells_without_a_result": 0, "barrier_standard_error_eV": 0.94, "barrier_standard_error_is": "from the difference between a cell's two interfaces", "chemical_potentials_against_the_elements_eV": {"Ga": -2.59, "O": -1.72, "Pd": -0.51, "Si": -0.51}, "cells": [{"contact_face": "(011)", "contact_strains_percent": [5.6, -6.7], "area_angstrom2": 38.7, "formula": "Ga33O54Pd16Si16", "electron_barrier_eV": 0.77, "hole_barrier_eV": 3.86, "interface_energy_J_per_m2": -0.93, "rough_electron_barriers_at_the_semiconductors_upper_and_lower_faces_from_the_field_in_its_middle_eV": [-0.18, 1.71], "k_mesh": [6, 4, 1], "largest_force_eV_per_angstrom": 0.117, "relaxation_settled": true, "thickest_mixed_layer_angstrom": 0.4, "contact_atoms": 32, "contact_atoms_over_3.6_angstrom_from_the_semiconductors": 18, "structure_from_the_learned_potential": {"lattice_angstrom": [[5.325, 0.0, 0.0], [0.659, 7.264, 0.0], [1.715, 2.983, 34.786]], "species": ["Si", "Si", "Si", "Si", "Pd", "Pd", "Pd", "Pd", "Si", "Si", "O", "O", "O", "O", "O", "O", "Ga", "Ga", "Ga", "Ga", "O", "O", "O", "O", "O", "O", "Ga", "Ga", "Ga", "Ga", "O", "O", "O", "O", "O", "O", "Ga", "Ga", "Ga", "Ga", "O", "O", "O", "O", "O", "O", "Ga", "Ga", "Ga", "Ga", "O", "O", "O", "O", "O", "O", "Ga", "Ga", "Ga", "Ga", "O", "O", "O", "O", "O", "O", "Ga", "Ga", "Ga", "Ga", "O", "O", "O", "O", "O", "O", "Ga", "Ga", "Ga", "Ga", "O", "O", "O", "O", "O", "O", "Ga", "Ga", "Ga", "Ga", "O", "O", "O", "O", "O", "O", "Si", "Si", "Ga", "Pd", "Pd", "Pd", "Pd", "Si", "Si", "Si", "Si", "Pd", "Pd", "Pd", "Pd", "Si", "Si", "Si", "Si", "Pd", "Pd", "Pd", "Pd"], "cartesian_positions_angstrom": [[1.842, 1.175, -14.824], [2.943, 4.802, -14.809], [4.791, 6.408, -13.619], [5.321, 2.669, -13.501], [1.216, 4.743, -13.086], [0.692, 0.43, -12.965], [3.298, 1.335, -12.926], [3.865, 4.405, -12.731], [2.174, 4.849, -10.851], [1.692, 0.838, -10.812], [3.65, 4.251, -10.496], [2.328, 6.48, -10.357], [0.333, 1.583, -10.254], [2.743, 1.599, -9.786], [1.207, 4.255, -9.64], [5.176, 6.483, -9.353], [4.532, 4.744, -8.901], [4.283, 1.012, -8.855], [1.3, 2.552, -8.707], [1.551, 6.26, -8.47], [4.751, 2.94, -8.126], [0.882, 0.761, -7.869], [3.123, 5.441, -7.77], [0.506, 5.347, -7.136], [2.145, 2.922, -7.041], [3.569, 0.726, -7.029], [4.072, 2.568, -6.315], [4.361, 6.21, -6.253], [2.005, 4.634, -6.181], [1.687, 1.062, -6.177], [3.877, 4.316, -5.497], [2.479, 6.539, -5.473], [5.502, 1.835, -5.265], [2.832, 1.821, -4.73], [1.213, 4.341, -4.475], [5.121, 6.55, -4.508], [1.357, 2.582, -3.738], [4.298, 1.05, -3.738], [4.627, 4.682, -3.738], [1.687, 6.214, -3.738], [0.873, 0.713, -2.982], [4.781, 2.919, -2.982], [3.157, 5.448, -2.76], [5.819, 5.448, -2.225], [3.536, 0.713, -2.003], [2.119, 2.919, -2.003], [4.349, 6.214, -1.246], [1.965, 4.682, -1.246], [1.635, 1.05, -1.246], [4.019, 2.582, -1.246], [3.865, 4.345, -0.489], [2.449, 6.551, -0.489], [5.49, 1.816, -0.267], [2.827, 1.816, 0.267], [1.203, 4.345, 0.489], [5.111, 6.551, 0.489], [1.357, 2.582, 1.246], [4.298, 1.05, 1.246], [4.627, 4.682, 1.246], [1.687, 6.214, 1.246], [0.873, 0.713, 2.003], [4.781, 2.919, 2.003], [3.157, 5.448, 2.225], [0.494, 5.448, 2.76], [3.536, 0.713, 2.982], [2.119, 2.919, 2.982], [4.349, 6.214, 3.738], [1.965, 4.682, 3.738], [1.635, 1.05, 3.738], [4.019, 2.582, 3.738], [3.858, 4.343, 4.522], [2.449, 6.56, 4.514], [5.486, 1.802, 4.76], [2.817, 1.796, 5.303], [1.202, 4.356, 5.502], [5.104, 6.563, 5.515], [1.329, 2.571, 6.203], [1.67, 6.247, 6.212], [4.627, 4.71, 6.221], [4.262, 1.046, 6.289], [4.765, 2.927, 6.989], [0.823, 0.704, 7.082], [3.157, 5.534, 7.211], [0.511, 5.433, 7.78], [2.077, 2.871, 7.972], [3.536, 0.733, 8.153], [2.032, 4.662, 8.605], [4.032, 2.698, 8.691], [1.64, 1.052, 8.763], [4.389, 6.111, 8.821], [3.763, 4.383, 9.416], [2.342, 6.595, 9.686], [5.449, 2.03, 9.89], [2.523, 1.924, 10.408], [5.24, 6.708, 10.429], [1.224, 4.406, 10.439], [1.395, 6.044, 11.005], [1.181, 2.823, 11.076], [4.054, 1.137, 11.273], [5.108, 2.354, 13.131], [5.256, 6.663, 13.104], [2.407, 3.234, 13.2], [2.551, 6.132, 13.221], [4.307, 4.558, 13.827], [3.048, 0.987, 13.899], [1.362, 2.39, 15.115], [0.919, 6.027, 15.101], [2.585, 4.574, 15.808], [4.806, 0.974, 15.829], [5.179, 3.915, 16.178], [2.108, 0.268, 16.193], [4.437, 6.089, 16.984], [3.257, 2.473, 16.971], [1.615, 4.094, 18.054], [0.437, 0.428, 18.078], [2.758, 6.273, 18.985], [5.024, 2.625, 18.795], [5.392, 5.567, 19.175], [2.312, 2.012, 19.222]]}, "structure_relaxed_in_r2scan": {"lattice_angstrom": [[5.325, 0.0, 0.0], [0.659, 7.264, 0.0], [1.81, 2.838, 34.744]], "species": ["Si", "Si", "Si", "Si", "Pd", "Pd", "Pd", "Pd", "Si", "Si", "O", "O", "O", "O", "O", "O", "Ga", "Ga", "Ga", "Ga", "O", "O", "O", "O", "O", "O", "Ga", "Ga", "Ga", "Ga", "O", "O", "O", "O", "O", "O", "Ga", "Ga", "Ga", "Ga", "O", "O", "O", "O", "O", "O", "Ga", "Ga", "Ga", "Ga", "O", "O", "O", "O", "O", "O", "Ga", "Ga", "Ga", "Ga", "O", "O", "O", "O", "O", "O", "Ga", "Ga", "Ga", "Ga", "O", "O", "O", "O", "O", "O", "Ga", "Ga", "Ga", "Ga", "O", "O", "O", "O", "O", "O", "Ga", "Ga", "Ga", "Ga", "O", "O", "O", "O", "O", "O", "Si", "Si", "Ga", "Pd", "Pd", "Pd", "Pd", "Si", "Si", "Si", "Si", "Pd", "Pd", "Pd", "Pd", "Si", "Si", "Si", "Si", "Pd", "Pd", "Pd", "Pd"], "cartesian_positions_angstrom": [[1.788, 1.194, -14.793], [2.924, 4.863, -14.762], [4.752, 6.393, -13.577], [5.289, 2.664, -13.472], [1.196, 4.73, -13.075], [0.626, 0.426, -12.931], [3.226, 1.3, -12.9], [3.843, 4.391, -12.683], [2.119, 4.849, -10.858], [1.719, 0.833, -10.824], [3.592, 4.245, -10.468], [2.305, 6.48, -10.324], [0.361, 1.59, -10.232], [2.745, 1.593, -9.748], [1.177, 4.279, -9.593], [5.158, 6.484, -9.323], [4.513, 4.741, -8.914], [4.295, 1.018, -8.858], [1.304, 2.546, -8.705], [1.544, 6.251, -8.465], [4.75, 2.94, -8.113], [0.873, 0.751, -7.845], [3.127, 5.441, -7.739], [0.517, 5.359, -7.101], [2.145, 2.917, -7.022], [3.567, 0.73, -7.006], [4.08, 2.569, -6.319], [4.366, 6.211, -6.255], [2.013, 4.635, -6.178], [1.696, 1.061, -6.176], [3.879, 4.309, -5.479], [2.489, 6.543, -5.45], [5.503, 1.834, -5.25], [2.831, 1.82, -4.706], [1.218, 4.342, -4.459], [5.122, 6.547, -4.491], [1.357, 2.582, -3.738], [4.298, 1.05, -3.738], [4.627, 4.682, -3.738], [1.687, 6.214, -3.738], [0.873, 0.713, -2.982], [4.781, 2.919, -2.982], [3.157, 5.448, -2.76], [5.819, 5.448, -2.225], [3.536, 0.713, -2.003], [2.119, 2.919, -2.003], [4.349, 6.214, -1.246], [1.965, 4.682, -1.246], [1.635, 1.05, -1.246], [4.019, 2.582, -1.246], [3.865, 4.345, -0.489], [2.449, 6.551, -0.489], [5.49, 1.816, -0.267], [2.827, 1.816, 0.267], [1.203, 4.345, 0.489], [5.111, 6.551, 0.489], [1.357, 2.582, 1.246], [4.298, 1.05, 1.246], [4.627, 4.682, 1.246], [1.687, 6.214, 1.246], [0.873, 0.713, 2.003], [4.781, 2.919, 2.003], [3.157, 5.448, 2.225], [0.494, 5.448, 2.76], [3.536, 0.713, 2.982], [2.119, 2.919, 2.982], [4.349, 6.214, 3.738], [1.965, 4.682, 3.738], [1.635, 1.05, 3.738], [4.019, 2.582, 3.738], [3.855, 4.348, 4.508], [2.439, 6.559, 4.494], [5.483, 1.811, 4.735], [2.811, 1.801, 5.274], [1.187, 4.356, 5.473], [5.093, 6.578, 5.492], [1.317, 2.578, 6.199], [1.65, 6.26, 6.202], [4.615, 4.708, 6.229], [4.243, 1.058, 6.3], [4.753, 2.927, 6.986], [0.819, 0.724, 7.054], [3.141, 5.548, 7.164], [0.502, 5.446, 7.73], [2.086, 2.892, 7.923], [3.521, 0.742, 8.106], [2.029, 4.67, 8.578], [4.038, 2.686, 8.739], [1.62, 1.089, 8.761], [4.376, 6.131, 8.802], [3.765, 4.406, 9.365], [2.365, 6.612, 9.636], [5.52, 2.075, 9.837], [2.601, 1.966, 10.331], [5.275, 6.749, 10.33], [1.238, 4.444, 10.372], [1.398, 6.077, 10.984], [1.214, 2.862, 11.067], [3.958, 1.038, 11.365], [5.16, 2.35, 13.107], [5.383, 6.658, 13.106], [2.455, 3.218, 13.157], [2.673, 6.109, 13.105], [4.378, 4.537, 13.727], [3.138, 0.948, 13.892], [1.46, 2.218, 15.045], [1.062, 5.905, 15.046], [2.676, 4.463, 15.841], [4.893, 0.823, 15.801], [5.281, 3.786, 16.075], [2.202, 0.156, 16.245], [4.51, 5.921, 16.972], [3.357, 2.339, 16.956], [1.654, 3.996, 18.043], [0.503, 0.328, 18.059], [2.804, 6.147, 18.987], [5.09, 2.539, 18.802], [5.438, 5.462, 19.193], [2.376, 1.898, 19.185]]}}], "notes_on_the_results": {"notes": ["in cell 1 the two interfaces together hold much more O than the semiconductor's formula gives, as the search could add and remove atoms; a real contact with less O to draw on could have another barrier", "at electron barriers under 0.27 eV the Fermi level is inside r²SCAN's own conduction band, whose electrons may hold the barrier up", "a negative interface energy may mean that the two crystals gain by reacting, or may come from where a free chemical potential was put in its range. The barrier is that of the arrangements found, and another search could give a different one", "the search could add or remove atoms at the chemical potentials given, as if from a reservoir, and the interface energy includes what that gained; had the two crystals been their only source, with pure elements left over, the same cells would give 0.67 J/m², or less if those elements reacted in turn"]}, "run_times": ["structure search with the learned potential PET-MAD (119 atoms): 699 s on 16 vCPUs (AMD EPYC).", "r²SCAN relaxation in our DFT code (119 atoms): 391 s on 16 vCPUs (Intel Xeon).", "r²SCAN single point in our DFT code (119 atoms): 549 s on 16 vCPUs (Intel Xeon)."]}